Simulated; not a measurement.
{"formula": "SrHf4(AsO4)6", "space_group": "R-3", "property": "relaxed structure and formation energy", "method": {"name": "r²SCAN", "program": "dft", "known_error": "On oxides and halides in our tests, it missed measured formation enthalpies by 0.07 eV per atom and volumes by 1% on average. Its competing phases and elements may have used any of our builds. Put on one zero, their energies agreed within 0.13 meV per atom in nine of ten, but about one magnetic run in fifty ended in another state."}, "notes": ["A learned potential took the relaxation's first steps, and DFT finished it. No distortion of lower symmetry was looked for, except any that an order of spins or orbitals brings, so the crystal may be unstable against one.", "The values with spin–orbit coupling rest on a further run, with no atom moved. All the others leave it out.", "The hull is built from a list of measured and predicted phases of these elements, in the same method. Most of those were relaxed by a learned potential and then loosely by DFT, which in a few left the potential's cell as it was.", "In our tests the cohesive energies of 22 transition metals missed by 0.4 eV per atom on average, and a compound carries its elements' errors in proportion.", "A label such as Hf1 counts that element's sites, in the structure's order.", "The formation energy is relative to fcc Sr (ferromagnetic in r²SCAN, unlike the real metal; the moments lower that metal by about 8 meV per Sr atom), hcp Hf, black As (not its usual form) and O₂ molecules.", "Our list of phases has no other structure of this formula, so none was compared.", "The gap in r²SCAN is typically 20 to 30% too narrow, by our tests."], "values": {"formation_energy_eV_per_atom": -2.357, "energy_above_hull_meV_per_atom": 0, "cohesive_energy_eV_per_atom": 5.58, "band_gap_eV": 5.27, "gap_is_direct": true, "least_direct_gap_eV": 5.27, "density_g_per_cm3": 4.92, "volume_Å3_per_atom": 15.77, "magnetic_order": "none", "formation_energy_with_spin_orbit_eV_per_atom": -2.355, "band_gap_with_spin_orbit_eV": 5.27, "least_direct_gap_with_spin_orbit_eV": 5.27, "dimensions_of_bonding": 3, "is_polar": false, "nearest_neighbours_Å": {"As–O": 1.67, "Hf–O": 2.01, "Sr–O": 2.6}, "neighbours": {"Sr": "6 O at 2.60 Å", "Hf1 and Hf2": "6 O at 2.01 to 2.12 Å [HfO₆ octahedron, angles 79 to 96°]", "As": "4 O (2 at 1.67, 1 at 1.68 and 1 at 1.69 Å) [AsO₄ tetrahedron, angles 104 to 113°]", "O1, O3 and O4": "1 As at 1.67 to 1.68 Å and 1 Hf at 2.01 to 2.09 Å (As–O–Hf 140 to 152°)", "O2": "1 As at 1.69 Å, 1 Hf at 2.12 Å (As–O–Hf 137°) and 1 Sr at 2.60 Å"}, "shortest_distances_of_other_pairs_Å": {"Sr–Hf": 3.51}, "lowest_mixture_of_other_formulas": [{"formula": "Hf2O(AsO4)2", "space_group": "C2/m", "share_of_atoms": 0.743, "formation_energy_eV_per_atom": -2.492, "structure_is_by_analogy": true}, {"formula": "SrAs2O6", "space_group": "P6_3/mcm", "share_of_atoms": 0.257, "formation_energy_eV_per_atom": -1.934, "structure_is_from": "the Materials Project"}], "energy_above_that_mixture_meV_per_atom": -9}, "structure": {"cell": {"a": 8.931, "c": 23.975}, "sites": [["Sr", "3a", 0, 0, 0], ["Hf", "6c", 0, 0, 0.1466], ["Hf", "6c", 0, 0, 0.3553], ["As", "18f", 0.0058, 0.2863, 0.748], ["O", "18f", 0.0044, 0.8119, 0.1914], ["O", "18f", 0.0148, 0.182, 0.0866], ["O", "18f", 0.0746, 0.2184, 0.4012], ["O", "18f", 0.0819, 0.2162, 0.6963]], "relaxed_in": "r²SCAN", "before_relaxation": {"source": "a guess, made by putting other elements into another crystal's structure, and relaxing or resizing it with learned potentials", "space_group": "R-3", "cell": {"a": 8.99, "c": 23.859}, "sites": [["Sr", "3a", 0, 0, 0], ["Hf", "6c", 0, 0, 0.1465], ["Hf", "6c", 0, 0, 0.3563], ["As", "18f", 0.0057, 0.2869, 0.7481], ["O", "18f", 0.0012, 0.8111, 0.1914], ["O", "18f", 0.0102, 0.179, 0.0863], ["O", "18f", 0.0694, 0.2151, 0.4032], ["O", "18f", 0.0743, 0.2142, 0.695]]}}, "notes_on_the_results": {"notes": ["Through its 6 O, Sr shares faces with 2 Hf, and corners with 6 As. Through its 6 O, Hf1 shares a face with 1 Sr, and corners with 6 As. Through its 6 O, Hf2 shares corners with 6 As. Through its 4 O, As shares corners with 1 Sr and 4 Hf.", "The relaxed crystal is itself among the listed phases, one built by analogy with a form of SrZr₄As₆O₂₄.", "No moments survive from a start with parallel spins.", "The band gap is direct, at Γ. The valence bands are as high at the zone-boundary point k = (0, 0.5, 1), to within 0.01 eV. Here k is in the reciprocal axes of the conventional cell."]}, "run_times": {"relaxation_and_ground_state": ["The learned potential PET-MAD, first guess at the structure, which DFT may not use (35 atoms): 20 s on 4 vCPUs (AMD EPYC).", "r²SCAN single point, 2 runs (35 atoms): 9 s (16 k-points, spin-polarised) and 14 s (98 k-points) on 16 vCPUs (AMD EPYC).", "r²SCAN single point (35 atoms, 16 k-points): 14 s on 4 vCPUs (AMD EPYC).", "r²SCAN relaxation (35 atoms, 16 k-points, 5 steps): 11 s on 16 vCPUs (AMD EPYC).", "r²SCAN single point with band energies, 2 runs (35 atoms, 16 k-points): 14 s (bands at 26 k-points) and 19 s (bands at 35 k-points) on 16 vCPUs (AMD EPYC).", "r²SCAN+SOC single point with band energies (35 atoms, 16 k-points, bands at 8 k-points): 23 s on 16 vCPUs (AMD EPYC).", "Together these used 26 vCPU-minutes."]}}